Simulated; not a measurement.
{"formula": "BaCdIO6", "space_group": "P312", "property": "band gap", "method": {"name": "HSE06, without phonons or spin–orbit coupling", "program": "The DFT code, with its own PAW data", "known_error": "We have no test on such magnets, and in our tests on 44 magnetic insulators of 3d metals HSE06 missed the measured gap by 0.7 eV on average."}, "notes": ["HSE06 with spin–orbit coupling isn't set up here for magnets.", "Spin–orbit coupling, which is left out, may change this gap.", "The remaining notes are on the crystal's structure and ground state.", "Without a U, r²SCAN can turn an insulating oxide or halide with moments into a metal.", "r²SCAN can give a metal moments that are too large, or that the real one lacks, and can choose the wrong order."], "values": {"band_gap_eV": 0.41, "gap_type": null, "least_direct_gap_eV": null, "band_gap_with_spin_orbit_eV": null, "sizes_of_the_largest_moments_within_atomic_spheres_μB": {"O": 0.29}}, "structure": {"cell": {"a": 5.565, "c": 5.554}, "sites": [["Ba", "1a", 0, 0, 0], ["Cd", "1d", "1/3", "2/3", 0.5], ["I", "1f", "2/3", "1/3", 0.5], ["O", "6l", 0.4028, 0.0489, 0.6972]], "relaxed_in": "r²SCAN", "starting_structure": "a calculated one from the Alexandria database"}, "ground_state": {"method": "r²SCAN", "program": "dft", "energy_above_hull_meV_per_atom": 96, "band_gap_eV": 0.0, "band_gap_with_spin_orbit_eV": 0.0, "magnetic_order": "ferromagnetic"}, "notes_on_the_results": {"notes": ["By itself the majority spin has a gap of 4.15 eV, and the minority spin one of 0.41.", "The band edges were sought over the whole zone, but the least direct gap wasn't.", "HSE06's state is the lowest that the DFT code found in a search among other orbitals, spin states and valences, in the ground state's cell and magnetic order.", "It lies 6.5 meV per atom below the state that HSE06 reaches without a search, which has no gap.", "Atoms of O whose moments are alike in size in r²SCAN, at about 0.15 μB, have from 0.06 to 0.29 μB in it.", "Its electrons have less symmetry than the structure, which wasn't relaxed in that state.", "A distortion would probably widen the gap.", "The search can miss a lower state, and doesn't try orders of the charges or orbitals that need a larger cell.", "The gap is from a k-mesh of 125 points, and changes by under 1% on one of 343."]}, "run_times": {"this_property": ["HSE06 single point (9 atoms, 5×5×5 k-mesh, spin-polarised): 1.8 min on 16 vCPUs (Intel Xeon).", "HSE06 search for a lower state of the electrons (9 atoms, 5×5×5 k-mesh, spin-polarised): 5.6 min on 16 vCPUs (Intel Xeon).", "HSE06 single point with a search for the band edges (9 atoms, 5×5×5 k-mesh, spin-polarised): 53 s on 16 vCPUs (Intel Xeon).", "HSE06 single point with a search for the band edges, on a denser k-mesh (9 atoms, 7×7×7 k-mesh, spin-polarised): 2.6 min on 16 vCPUs (Intel Xeon).", "Together these used 2.9 vCPU-hours."]}}